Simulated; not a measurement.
{"formula": "La6P2Te3S", "space_group": "C2/m", "property": "surface energy and work function", "of": {"face": "(1 0 0)", "terminations": ["La, with TeS at 0.16 Å beneath it as cut", "La, with PTe at 0.12 Å, La at 0.27 Å, La at 3.10 Å and PTe at 3.25 Å beneath it as cut"]}, "method": {"name": "r²SCAN+rVV10 on a slab", "program": "dft", "known_error": "In our r²SCAN tests, work functions were 0.2 eV too low on average and up to 0.7 (37 faces of 16 crystals), and five elements' mean surface energies within 21% of measurement; compounds' are untested."}, "notes": ["The surface stress is rough: in our test on one face of a metal, it went from 0.8 to 1.9 N/m with the mesh and the thickness.", "The cut breaks 5.2 La–Te (3.27 to 3.28 Å), 2.6 La–P (2.95 Å) and 2.6 La–S (2.98 Å) bonds per nm², for the two new faces together.", "The slab's two sides differ, so its energy and stress are their means, and any pair of numbers is in the order of the terminations.", "The slab is bare and stoichiometric. A learned potential (PET-OMat) chose its cut and starting positions, from which r²SCAN+rVV10 relaxed it, with its middle held. A reconstruction may have been missed, and no other thickness was tried.", "The values leave out spin–orbit coupling."], "values": {"mean_surface_energy_J_per_m2": 0.71, "work_function_eV": [2.46, 2.89], "mean_tensile_surface_stress_averaged_over_directions_N_per_m": 1.0, "outer_atoms_move_out_from_slab_middle_A": [{"La": -0.26}, {"La": -0.17}]}, "structure": {"cell": {"a": 19.37, "b": 4.34, "c": 8.921, "beta": 105.58}, "sites": [["La", "4i", 0.1597, 0, 0.6036], ["La", "4i", 0.1744, 0, 0.0643], ["La", "4i", 0.4916, 0, 0.268], ["P", "4i", 0.3337, 0, 0.1677], ["Te", "2a", 0, 0, 0], ["Te", "4i", 0.3336, 0, 0.6662], ["S", "2c", 0, 0, 0.5]], "relaxed_in": "r²SCAN+rVV10", "starting_structure": "a calculated one from the Alexandria database", "slab": {"atoms": 24, "thickness_A": 18.7, "surface_cell": {"a": 4.34, "b": 8.92, "gamma": 90.0}}}, "ground_state": {"method": "r²SCAN+rVV10", "program": "dft", "energy_above_hull_meV_per_atom": 1, "magnetic_order": "none"}, "notes_on_the_results": {"notes": ["Another cut of this face gives 0.75 J/m²."]}, "run_times": {"this_property": ["The learned potential PET-OMat, first guess at the structure, which DFT may not use (12 atoms): 7 s on 4 vCPUs (Intel Xeon).", "The learned potential PET-OMat, screening and relaxations of candidate slabs, 3 runs (at most 112 atoms): from 30 s (1 face) to 4.4 min (16 faces) on 16 vCPUs, summing to 5.6 min.", "r²SCAN+rVV10 relaxation in a fixed cell, 5 runs (cell with vacuum): from 45 s (24 atoms, 45 k-points, 4 steps) to 2.4 min (24 atoms, 36 k-points, 4 steps) on 16 vCPUs, summing to 7.7 min.", "r²SCAN+rVV10 single point, 9 runs: from 69 s (12 atoms, 624 k-points) to 3.0 min (48 atoms, 39 k-points, cell with vacuum) on 16 vCPUs, summing to 15 min.", "Together these used 7.6 vCPU-hours.", "These runs were for 5 cuts of its faces together."]}}